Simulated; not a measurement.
{"formula": "In3SiF7", "space_group": "Cm", "property": "refractive index and optical absorption", "method": {"name": "r²SCAN+rVV10 by independent particles, moved to HSE06's gap, without excitons, local fields, phonons or spin–orbit coupling", "program": "dft", "known_error": "In our tests on 54 crystals with direct gaps over 1.2 eV, it missed the refractive index measured below the gap by 3% on average, while Abbe numbers were about a quarter too high, and absorption near the edge was often only half the measured."}, "notes": ["Local fields would lower the index and the absorption most for light polarised perpendicular to its layers. In our tests on four layered semiconductors, that index less the one within the layers was 0.2 to 0.6 too high, so a large birefringence may be half the real one, and a small one many times too small or of the wrong sign.", "The onsets share the error of HSE06's gap. In our tests on 31 oxides and halides of Zn, Cd, Ga, In, Ge, Sn or Sb, HSE06's gap was nearly always narrower than the measured one, by 0.55 eV on average.", "Coordinates of k are in the reciprocal axes of the conventional cell.", "The remaining notes are on the crystal's structure and ground state.", "The gap of a halide in r²SCAN+rVV10 is typically 25 to 35% too narrow, by our tests."], "values": {"refractive_index_at_long_wavelengths": 1.98, "electronic_permittivity": 3.93, "refractive_index_at_589_nm": 2.12, "refractive_index_at_589_nm_by_polarisation": {"at 50° from a": 2.01, "along b": 2.16, "at 24° from c": 2.2}, "birefringence_at_long_wavelengths": 0.128, "birefringence_at_589_nm": 0.191, "abbe_number": 8.4, "onset_of_direct_absorption_at_1_per_μm_eV": 3.2, "onset_above_band_gap_eV": 0.61, "onset_of_direct_absorption_at_10_per_μm_eV": 3.34, "direct_absorption_at_589_nm_per_μm": 0, "efficiency_of_an_ideal_solar_cell_0.5_μm_thick_by_direct_absorption_percent": 2.2}, "structure": {"cell": {"a": 7.763, "b": 7.684, "c": 6.874, "beta": 116.73}, "sites": [["In", "2a", 0, 0, 0], ["In", "4b", 0.0281, 0.2422, 0.5516], ["Si", "2a", 0.5291, 0, 0.1073], ["F", "2a", 0.0543, 0, 0.3566], ["F", "2a", 0.3946, 0, 0.2496], ["F", "2a", 0.6687, 0, 0.9796], ["F", "4b", 0.1719, 0.3427, 0.2835], ["F", "4b", 0.3864, 0.1563, 0.9444]], "relaxed_in": "r²SCAN+rVV10", "starting_structure": "a calculated one from the Alexandria database"}, "ground_state": {"method": "r²SCAN+rVV10", "program": "dft", "energy_above_hull_meV_per_atom": 32, "magnetic_order": "none"}, "notes_on_the_results": {"notes": ["Every transition is moved up by 0.50 eV, which makes the least direct gap 3.20 eV, as in HSE06. The band gap in HSE06 is 2.58 eV, and without phonons nothing is absorbed between the two.", "The transition across r²SCAN+rVV10's least direct gap, at a point near k = (0, 0.62, 0), is allowed: its Kane energy 2|p|²/m is 1.03 eV, as a mean over polarisations.", "Some polarisation reaches 1 per μm at 3.20 eV, and at 3.29 eV all of them do, a spread of 0.09 eV. The first polarisation lies at 15° from c and the last at 46° from a, 86° apart.", "Up to 10 eV, the mean ε₂, smoothed, has a peak of 6.7 at 4.2 eV.", "Sunlight (AM1.5G) offers 5.2 mA/cm² above the band gap of 2.58 eV, of which a film 500 nm thick on a mirror, with no reflection at its front, absorbs 1.1 by direct transitions. With only the radiative loss of a perfect absorber with that gap, a film's efficiency would be 2.2%. With so indirect a gap a real film also absorbs with a phonon's help, as silicon does, and could be far more efficient."]}, "run_times": {"this_property": ["HSE06 single point with band energies (11 atoms, 45 k-points, bands at 10 k-points): 30 s on 16 vCPUs (AMD EPYC).", "r²SCAN+rVV10 single point with independent-particle optics, 2 runs (11 atoms, 100 k-points): 33 s (1 k-point for the optics, 19 empty bands) and 6.7 min (38 empty bands) on 4 vCPUs (AMD EPYC).", "Together these used 37 vCPU-minutes."]}}